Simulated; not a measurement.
{"formula": "BaPd2Au10", "space_group": "Fmmm", "property": "plasma frequency and Fermi velocity", "method": {"name": "r²SCAN", "program": "The DFT code and BoltzTraP2 26.3.1", "known_error": "In our tests on 28 metals, its plasma frequencies missed the measured ones by 13% in the median and were mostly too high, most of all in the magnets Fe and FeSn, at 1.7 and 2.6 times the measured."}, "notes": ["BoltzTraP2 interpolated the bands from 2835 irreducible k-points. The sums over the Fermi surface are at 300 K, without spin–orbit coupling. The plasma frequency is Drude's, unscreened. All electrons are taken to have one mean free path λ, which isn't calculated. Correlations that make electrons heavier are left out."], "values": {"plasma_frequency_eV": 4.31, "rms_fermi_velocity_1e5_m_per_s": 6.75, "resistivity_times_mean_free_path_1e-16_ohm_m2": 19.0, "lowest_plasma_frequency_eV": 3.79, "highest_plasma_frequency_eV": 4.56, "resistivity_times_mean_free_path_along_best_axis_1e-16_ohm_m2": 17.2, "resistivity_times_mean_free_path_along_worst_axis_1e-16_ohm_m2": 23.0}, "structure": {"cell": {"a": 5.682, "b": 13.159, "c": 13.384}, "sites": [["Ba", "4a", 0, 0, 0], ["Pd", "8d", 0.25, 0, 0.25], ["Au", "8e", 0.25, 0.25, 0], ["Au", "16m", 0, 0.1097, 0.3874], ["Au", "16m", 0, 0.1715, 0.1773]], "relaxed_in": "r²SCAN", "starting_structure": "a calculated one from the Alexandria database"}, "ground_state": {"method": "r²SCAN", "program": "dft", "energy_above_hull_meV_per_atom": 25, "magnetic_order": "none"}, "notes_on_the_results": {"notes": ["The plasma frequency is 4.56 eV along b, 4.54 along c and 3.79 along a, with a root mean square of 4.31. On their own k-mesh, these sums have 0.30 states per eV and atom at the Fermi level.", "The resistivity times λ is 17.2 × 10⁻¹⁶ Ω m² along b, 17.7 along c and 23.0 along a, with a harmonic mean of 19.0."]}, "run_times": {"this_property": ["r²SCAN single point with band energies, 13 runs (13 atoms, 180 k-points): from 16 s (bands at 69 k-points) to 86 s (bands at 320 k-points) on 16 vCPUs, summing to 8.0 min.", "BoltzTraP2, band interpolation and Boltzmann transport, 5 runs (13 atoms, 5 bands): from 5 s (69 irreducible k-points) to 50 s (2,835 irreducible k-points) on 4 vCPUs (AMD EPYC), summing to 76 s.", "Together these used 2.2 vCPU-hours."]}}